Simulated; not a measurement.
{"formula": "CdFe2O4", "space_group": "Fd-3m", "property": "each d shell's own U and V, and the gap and moments with them", "method": {"name": "linear response for U and V in r²SCAN, starting from the crystal as relaxed in r²SCAN+U (U = 2.5 eV on Fe)", "program": "dft", "settings": {"element": "Fe"}, "run_in": "r²SCAN+U+V", "as_run": ["The DFT code calculated U and V by linear response in r²SCAN, from small finite shifts of the levels, in the ground state's magnetic order and with no atom moved, and repeated that until they were self-consistent."], "by_quantity": ["band gap, spin moment of Fe: r²SCAN with its own U and V"], "in_general": "U, the repulsion within a d shell, and V, that with the ligands' p shells, come from their occupations' response to shifted levels, self-consistently in r²SCAN, on the ground state's structure and magnetic order. A U belongs to its functional and orbitals, here the 2+ ions'. Gaps missed measured ones by 0.4 eV on average in chlorides, bromides and chalcogenides, and 1 in oxides. MnF₂'s is over 3 eV too narrow. The DFT code calculates the states, their responses and each U and V. Our own scripts take means, gaps and orbitals' shares from its outputs, and the middle of any V that it gives only as a range.", "caveats": ["U and V are calculated, but the orbitals on which they act were chosen here partly for giving gaps nearer to some measured ones, perhaps including this crystal's."]}, "notes": ["The DFT code calculated U and V by linear response in r²SCAN, from small finite shifts of the levels, in the ground state's magnetic order and with no atom moved, and repeated that until they were self-consistent."], "values": {"mean_U_by_linear_response_in_r²SCAN_in_eV": 5.16, "mean_V_to_the_ligands_by_linear_response_in_r²SCAN_in_eV": 0.92, "band_gap_by_r²SCAN+U+V_in_eV": 2.85, "band_gap_by_r²SCAN+U_with_its_own_U_and_no_V_in_eV": 2.89, "largest_moment_of_an_atom_by_r²SCAN+U+V_in_μB": 4.06}, "structure": {"origin_choice": 2, "cell": {"a": 8.733}, "sites": [["Cd", "8a", 0.125, 0.125, 0.125], ["Fe", "16d", 0.5, 0.5, 0.5], ["O", "32e", 0.2673, 0.2673, 0.2673]], "relaxed_in": "r²SCAN+U (U = 2.5 eV on Fe)", "starting_structure": "a calculated one from the Materials Project"}, "notes_on_the_results": {"notes": ["U: Fe 5.16 eV. V: Fe–O 0.92 eV at 2.04 Å.", "Raising the d levels of one Fe atom drives electrons out of its shell at 0.155 per eV with the potential held, and at 0.0891 once the other electrons have responded. U is roughly the difference of those two rates' reciprocals.", "Occupations of the natural d orbitals, out of 1: Fe, 5.67 electrons, majority 1.00 × 5 and minority 0.25 × 2, 0.06 × 3.", "Band gap: U and V give 2.85 eV, the same U alone gives 2.89 eV, and plain r²SCAN gives 1.47 eV.", "Moments within atomic spheres, with U and V, with the same U alone and with neither, in turn: Fe 4.06, 4.11 and 3.92 μB.", "Within 0.3 eV of the k-mesh's band edges, the valence band is 84% O p and 11% Fe d, and the conduction band 4% O p, 4% Fe d and 92% other orbitals. Here d is counted on the 2+ ions' orbitals, and the other orbitals are all the rest, such as s bands and the other cations' empty shells. So large a U sinks the filled d levels too far: the top came out mostly O p even in oxides whose real top is a 3d shell's, such as LiCoO₂, so this can't show whether the real top is d or p."]}, "run_times": {"this_calculation": ["r²SCAN+U+V self-consistent Hubbard parameters by finite-difference linear response in the cell and a supercell, with ground states and bands (224 atoms, 1 k-point, spin-polarised): 26 min on 60 vCPUs (AMD EPYC)."]}}